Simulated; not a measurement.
{"formula": "Ag2In2Ga", "space_group": "C2/m", "property": "Bader charges", "method": {"name": "r²SCAN, with Bader's analysis of the density", "program": "our DFT code", "known_error": "In our tests on over 100 crystals, our DFT code's and VASP's mean charges of an element differed by 0.01 e in the median, and by about 0.3 e at most, in perchlorates, where our DFT code's match a calculation with all the electrons."}, "notes": ["A Bader charge is not an oxidation state: in a salt it's usually smaller, and in an alloy it also counts how the atoms share the space.", "Our own script averages the atoms' charges, and gives any maximum of the density on a bond between two like atoms of a non-metal or metalloid to those atoms.", "Electrons between the atoms, as in an electride, count as an atom's unless the density has a maximum there."], "values": {"mean_charges_e": {"Ag": -0.33, "In": 0.29, "Ga": 0.09}, "mean_basin_volumes_Å3": {"Ag": 20.5, "In": 23.6, "Ga": 18.3}}, "structure": {"cell": {"a": 9.044, "b": 5.504, "c": 4.491, "beta": 107.59}, "sites": [["Ag", "4g", 0, 0.2543, 0], ["In", "4i", 0.3086, 0, 0.3441], ["Ga", "2c", 0, 0, 0.5]], "relaxed_in": "r²SCAN", "starting_structure": "a calculated one from the Alexandria database"}, "ground_state": {"method": "r²SCAN", "program": "our DFT code", "energy_above_hull_meV_per_atom": 103, "magnetic_order": "none"}, "run_times": {"this_property": ["Our DFT code, r²SCAN single point with Bader charges (5 atoms, 900 k-points): 40 s on 4 vCPUs (Intel Xeon)."]}}